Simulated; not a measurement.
{"formula": "La2FeSn4", "space_group": "Amm2", "property": "magnetic moments under pressure", "method": {"name": "r²SCAN, from cells of slightly less and more volume with the shape and atoms relaxed, at 0 K", "program": "dft", "known_error": "In our tests of r²SCAN on three strongly magnetic metals, the net moment's fall with pressure was within 12% of the measured one in two of them, but three times too small in YFe₂, and in 29 crystals whose d ln m/d ln V was 1 or more, another meta-GGA found no magnetic order in half, and typically differed by a factor of two in the rest."}, "notes": ["The values leave out spin–orbit coupling.", "The remaining notes are on the crystal's structure and ground state.", "r²SCAN puts the magnetic metals Cr, Fe and Co too low in energy beside many of their compounds, so one that has been made can seem unstable, most of all where that element is among its competing phases.", "r²SCAN can give a metal moments that are too large, or that the real one lacks, and can choose the wrong order."], "values": {"log_moment_slope_with_log_volume": 0.61, "hydrostatic_bulk_modulus_GPa": 58.9}, "structure": {"cell": {"a": 4.614, "b": 4.668, "c": 17.598}, "sites": [["La", "2a", 0, 0, 0], ["La", "2b", 0.5, 0, 0.2095], ["Fe", "2a", 0, 0, 0.7991], ["Sn", "2a", 0, 0, 0.3638], ["Sn", "2a", 0, 0, 0.6527], ["Sn", "2b", 0.5, 0, 0.5463], ["Sn", "2b", 0.5, 0, 0.8619]], "relaxed_in": "r²SCAN", "starting_structure": "a calculated one from the Materials Project"}, "ground_state": {"method": "r²SCAN", "program": "dft", "energy_above_hull_meV_per_atom": 47, "magnetic_order": "antiferromagnetic"}, "notes_on_the_results": {"notes": ["With 2% less and more volume (steps of 0.02 in ln V), and the shape and atoms relaxed, in the same magnetic order, the pressure changes by +1.23 and −1.12 GPa, which is a bulk modulus of 58.9 GPa. Each 1% of volume changes a by 0.27%, b by 0.30% and c by 0.43%.", "The integral of the spin density's size, which is 0.49 μB per atom, changes by −1.26% when squeezed and by +1.16% when stretched, so d ln m/d ln V is 0.61."]}, "run_times": {"this_property": ["r²SCAN relaxation in a fixed cell, 7 runs (14 atoms, 252 k-points, spin-polarised): from 78 s (3 steps) to 5.2 min (4 steps) on 16 vCPUs, summing to 18 min."]}}